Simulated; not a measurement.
{"formula": "(SF3)(BF4)", "space_group": "Pnma", "property": "electric field gradients and quadrupole couplings", "method": {"name": "r²SCAN+rVV10", "program": "dft", "known_error": "In our tests on 74 crystals, 83 quadrupole couplings of various elements lay typically 10% from the measured ones, and within 25% four times in five, though small ones can be far off."}, "notes": ["The gradients are for atoms at rest. Vzz is the tensor's principal value of largest size. A coupling is the size of eQVzz/h, for the isotope's tabulated quadrupole moment Q (Stone, IAEA, INDC(NDS)-0833, 2021). A site's number counts its element's sites in the structure's order.", "The remaining notes are on the crystal's structure and ground state.", "In a crystal of molecules, the gap in r²SCAN+rVV10 was typically 35 to 45% narrower than by G₀W₀ in our tests."], "structure": {"cell": {"a": 9.142, "b": 5.488, "c": 8.836}, "sites": [["B", "4c", 0.0163, 0.25, 0.1674], ["S", "4c", 0.2753, 0.25, 0.6105], ["F", "4c", 0.0733, 0.25, 0.0222], ["F", "4c", 0.2118, 0.25, 0.7701], ["F", "4c", 0.3625, 0.25, 0.3383], ["F", "8d", 0.0648, 0.0418, 0.2459], ["F", "8d", 0.1802, 0.0412, 0.5495]], "relaxed_in": "r²SCAN+rVV10", "starting_structure": "a measured one from the Crystallography Open Database"}, "values": {"sites": {"B": {"Vzz_1e21_V_per_m2": -0.179, "asymmetry": 0.28, "Vzz_axis": "towards a neighbouring F", "isotope": "11B", "quadrupole_coupling_size_MHz": 0.176, "highest_NQR_line_MHz": 0.089}, "S": {"Vzz_1e21_V_per_m2": -22.7, "asymmetry": 0.01, "isotope": "33S", "quadrupole_coupling_size_MHz": 38.1, "highest_NQR_line_MHz": 19.1}, "F1": {"Vzz_1e21_V_per_m2": 14.0, "asymmetry": 0.04}, "F2": {"Vzz_1e21_V_per_m2": 24.5, "asymmetry": 0.07}, "F3": {"Vzz_1e21_V_per_m2": 13.7, "asymmetry": 0.27}, "F4": {"Vzz_1e21_V_per_m2": 13.8, "asymmetry": 0.31}, "F5": {"Vzz_1e21_V_per_m2": 24.1, "asymmetry": 0.09}}}, "ground_state": {"method": "r²SCAN+rVV10", "program": "dft", "energy_above_hull_meV_per_atom": 0, "magnetic_order": "none"}, "notes_on_the_results": {"notes": ["By Löwdin's projections, B's p orbital along the axis of Vzz holds 0.51 electrons, and the two across it 0.52 each on average. These counts move charge from anions to cations, so they compare only between sites with like neighbours, and to about 0.03 electron. In our tests an imbalance of under 0.2 electron followed the gradient poorly.", "The remaining notes are on the crystal's structure and ground state.", "Its volume ends 11% smaller than in the measured structure from which it began. The calculation leaves out thermal and zero-point expansion."]}, "run_times": {"this_property": ["r²SCAN+rVV10 single point with electric field gradients (36 atoms, 90 k-points): 13 s on 16 vCPUs (AMD EPYC).", "r²SCAN+rVV10 single point (36 atoms, 90 k-points): 16 s on 16 vCPUs (AMD EPYC).", "Together these used 7.7 vCPU-minutes."]}}